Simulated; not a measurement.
{"formula": "TmCo2Si2", "space_group": "I4/mmm", "property": "plasma frequency and Fermi velocity", "method": {"name": "r²SCAN", "program": "Our DFT code and BoltzTraP2 26.3.1", "known_error": "In our tests on 28 metals, its plasma frequencies missed the measured ones by 13% in the median and were mostly too high, most of all in the magnets Fe and FeSn, at 1.7 and 2.6 times the measured."}, "notes": ["BoltzTraP2 interpolated the bands from 264 irreducible k-points. The sums over the Fermi surface are at 300 K, without spin–orbit coupling. The plasma frequency is Drude's, unscreened. All electrons are taken to have one mean free path λ, which isn't calculated. Correlations that make electrons heavier are left out.", "The remaining notes are on the crystal's structure and ground state.", "Tm is calculated as trivalent, with its 4f electrons held in the core, so their moment and levels are left out. Its PAW file is pslibrary's, regenerated with an added f projector that was set by agreement with VASP."], "values": {"plasma_frequency_eV": 4.08, "rms_fermi_velocity_1e5_m_per_s": 4.75, "resistivity_times_mean_free_path_1e-16_ohm_m2": 15.0, "lowest_plasma_frequency_eV": 3.5, "highest_plasma_frequency_eV": 5.04, "resistivity_times_mean_free_path_along_best_axis_1e-16_ohm_m2": 10.9, "resistivity_times_mean_free_path_along_worst_axis_1e-16_ohm_m2": 18.5}, "structure": {"cell": {"a": 3.82, "c": 9.63}, "sites": [["Tm", "2a", 0, 0, 0], ["Co", "4d", 0, 0.5, 0.25], ["Si", "4e", 0, 0, 0.3723]], "relaxed_in": "r²SCAN", "starting_structure": "a calculated one from the Materials Project"}, "ground_state": {"method": "r²SCAN", "program": "our DFT code", "energy_above_hull_meV_per_atom": 0, "magnetic_order_without_4f_moments": "none"}, "notes_on_the_results": {"notes": ["The plasma frequency is 3.50 eV in the ab plane and 5.04 along c, with a root mean square of 4.08.", "The resistivity times λ is 18.5 × 10⁻¹⁶ Ω m² in the ab plane and 10.9 along c, with a harmonic mean of 15.0."]}, "run_times": {"this_property": ["Our DFT code, r²SCAN single point with band energies, 3 runs (5 atoms, 600 k-points): from 7 s (bands at 320 k-points) to 9 s (bands at 108 k-points) on 4 vCPUs (AMD EPYC), summing to 24 s.", "BoltzTraP2, band interpolation and Boltzmann transport, 2 runs (5 atoms): 5 s (4 bands, 108 irreducible k-points) and 6 s (6 bands, 264 irreducible k-points) on 4 vCPUs (AMD EPYC).", "Together these used 2.3 vCPU-minutes."]}}